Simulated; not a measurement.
{"formula": "TiIrPtZn", "space_group": "F-43m", "property": "optical response and colour of a metal", "method": {"name": "r²SCAN", "program": "dft", "known_error": "In our tests on 21 metals, its reflectance near 633 nm missed the measured one by 4 percentage points in the median, but by 19 to 28 in copper, TiN and AuAl₂, and in an earlier test by 38 in VN."}, "notes": ["The spectrum is that of independent particles, without local fields or spin–orbit coupling. The free electrons' damping isn't calculated, but taken as 0.1 eV. The transitions between bands are smeared by 0.1 eV, and their lifetimes, which would smooth peaks and dips, are left out.", "A reflectance is a flat surface's at normal incidence, and the colour is that of its mirror reflection in daylight. They and ε are means over polarisations. The film is free-standing and has that mean ε, and the sunlight is AM1.5G. The sphere is far smaller than the wavelength, and a value for a range is a mean over photon energy. The dip is the lowest clear local minimum from 390 to 750 nm, and its place is only rough.", "The lowest plasmon is taken as the first energy at which ε₁ rises through zero with an ε₂ under 2, or under 5 if that zero is sharp. The strongest peak of energy loss can lie far higher. Over 8 eV ε₁ often grazes zero, so the plasmon can be many eV wide, and another zero could have counted. Its energy hasn't been tested against measurement."], "values": {"unscreened_plasma_energy_of_free_electrons_eV": 4.7, "lowest_plasmon_eV": 12.95, "interband_onset_eV": null, "reflectance_percent": {"450 nm": 45, "550 nm": 47, "633 nm": 52, "650 nm": 52}, "permittivity_at_633_nm": {"ε1": 4.9, "ε2": 22}, "dip_in_reflectance": {"wavelength_nm": 480, "reflectance_percent": 42}, "interband_ε2": {"0.5 eV": 63, "0.75 eV": 40, "1 eV": 20, "1.25 eV": 15, "1.5 eV": 15, "2 eV": 21, "3 eV": 23, "5 eV": 11}, "colour_CIELAB": {"L*": 74, "a*": 5, "b*": 2, "C*": 6}, "sunlight_absorbed_by_an_opaque_piece_percent": 46, "daylight_through_a_10_nm_film_percent": 26, "absorption_of_a_small_sphere_in_water_um2_per_um3": {"400 to 700 nm": 10, "700 to 1350 nm": 6.3}, "mean_interband_ε2_from_800_to_2500_nm": 28}, "structure": {"cell": {"a": 6.147}, "sites": [["Ti", "4a", 0, 0, 0], ["Ir", "4c", 0.25, 0.25, 0.25], ["Pt", "4d", 0.75, 0.75, 0.75], ["Zn", "4b", 0.5, 0.5, 0.5]], "relaxed_in": "r²SCAN", "starting_structure": "a calculated one from the Alexandria database"}, "ground_state": {"method": "r²SCAN", "program": "dft", "energy_above_hull_meV_per_atom": 103, "magnetic_order": "none"}, "notes_on_the_results": {"notes": ["The mean ε₁ first rises through zero at 1.24 eV, but with an ε₂ of 16 that is too damped to count as a plasmon. The lowest zero that is sharp, or has little loss, is the plasmon at 12.95 eV.", "Up to 8 eV, the mean ε₂ of the transitions between bands has local peaks of 63 at 0.5 eV, 23 at 1.9 eV and 25 at 3.5 eV. It is already over 1 at 0.3 eV, the lowest energy that is looked at, so no onset is given. A clear window, in which it stays under 1 just above the plasmon, is looked for only where the plasmon lies under 5 eV.", "Between 0.5 and 5 eV, a small sphere of it in water absorbs with its most prominent peak at 2.33 eV, where its cross-section for each volume is 13 μm² per μm³ and ε is 4.9 + 15i. By 5 eV that cross-section has risen further, to 49. The sphere's plasmon needs ε₁ near −3.5 and a small ε₂."]}, "run_times": {"this_property": ["r²SCAN single point with independent-particle optics (4 atoms, 1,024 k-points, 65 bands, k·p interpolation between the k-points): 54 s on 4 vCPUs (Intel Xeon)."]}}